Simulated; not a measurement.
{"formula": "Cu2MnO4", "space_group": "I4_1/amd", "property": "magnetic ground state among collinear orders", "method": {"name": "r²SCAN+U (U = 3 eV on Cu and 1.7 eV on Mn)", "program": "dft", "known_error": "On oxides and halides with a U in our tests, it told rightly whether a magnet has a net moment or is an antiferromagnet in 158 of 184, missed measured ordered moments by 0.3 μB on average, and gave an order to 10 of 11 that really have none. Its competing phases and elements may have used any of our builds. Put on one zero, their energies agreed within 0.13 meV per atom in nine of ten, but about one magnetic run in fifty ended in another state."}, "notes": ["The moments are spins alone, and a site's is that within a sphere whose radius is about 0.4 of its atom's shortest bond.", "In our tests on oxides of divalent Mn or Ni, the gap in r²SCAN with a U was mostly too narrow, by up to 1.8 eV."], "caution": "Some of these results are doubtful; see the notes after them.", "values": {"magnetic_order": "antiferromagnetic", "kind_of_order_is_decided_in_this_method": true, "net_moment_μB_per_formula_unit": 0.0, "site_moments_μB": {"Mn": [3.75, -3.75], "O": [0.08, -0.08]}, "list_of_orders": [{"order": "the ground state's order (spins opposed in all of the Mn–Mn pairs at 3.79 Å)", "energy_meV_per_magnetic_atom": -3.9}, {"order": "parallel spins", "energy_meV_per_magnetic_atom": 0}, {"order": "spins opposed in half of the Mn–Mn pairs at 3.79 Å", "energy_meV_per_magnetic_atom": 28}]}, "structure": {"origin_choice": 2, "cell": {"a": 5.483, "c": 10.554}, "sites": [["Cu", "8c", 0, 0, 0], ["Mn", "4b", 0, 0.25, 0.375], ["O", "16h", 0, 0.0239, 0.7462]], "relaxed_in": "r²SCAN+U (U = 3 eV on Cu and 1.7 eV on Mn)", "starting_structure": "a calculated one from the Alexandria database"}, "ground_state": {"method": "r²SCAN+U", "program": "dft", "energy_above_hull_meV_per_atom": 244}, "notes_on_the_results": {"notes": ["By their coarse meshes of k-points, the list's energies can be several meV off.", "Spins are opposed in all of the Mn–Mn pairs at 3.80 Å and in none at 5.48 Å. The spins form alternating (001) layers, 2.6 Å apart.", "This is the lowest state found from 14 collinear starts. The list's distances and energies, per Mn, are from rougher runs with fewer k-points, on the structure relaxed from parallel spins. With the two compared states relaxed and with the full k-points, this state lies 9.9 meV per Mn below parallel spins. In the list, the state at 0 is a metal.", "The electrons with a U may settle in several states, and this is the lowest that a search found in this cell."]}}